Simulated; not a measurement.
{"formula": "FeVO4", "space_group": "P2/c", "property": "dielectric response", "method": {"name": "r²SCAN+U (U = 2.5 eV on Fe and 1 eV on V) finite displacements for the vibrations and the Born charges, by forces and Berry phases, and HSE06 perturbation theory for the electronic permittivity, at 0 K, in its magnetic order", "program": "dft", "known_error": "In our tests of this method on magnetic insulators in which HSE06 gave a value, most of them with a U, the electronic permittivity was typically 5% from the measured one (12 crystals, whose mean errors reached 10%), and the static one typically 7% (15, many measured at room temperature, whose mean errors reached 21%)."}, "notes": ["Perturbation theory here doesn't take r²SCAN with spin, so the electronic permittivity is HSE06's, on the same structure.", "The indices and the reflectance, at normal incidence, hold well below the gap and above the vibrations, and the polarisability is by Clausius and Mossotti's relation. A single permittivity is a mean over directions, and the single index and the reflectance follow from the mean electronic permittivity. The principal indices are listed lowest first, and the birefringence is their spread.", "Tensors have x along a and y in the plane of a and b, and a Born tensor is that of the atom at its site's listed position, with a row for each direction of the field. An element's sites are numbered in the structure's order.", "The listed frequencies are harmonic, at Γ and transverse, with each degenerate set given once. Stability away from Γ wasn't calculated.", "The remaining notes are on the crystal's structure and ground state.", "In our tests on oxides, the gap in r²SCAN with a U missed measured ones by 0.5 eV on average, and was about as often too wide as too narrow.", "r²SCAN+U can choose the wrong magnetic order, or give one to a crystal that really has none."], "caution": "The crystal's structure or ground state is in some doubt; see the notes after the results.", "structure": {"cell": {"a": 4.504, "b": 5.512, "c": 4.796, "beta": 90.55}, "sites": [["Fe", "2e", 0, 0.1818, 0.25], ["V", "2f", 0.5, 0.6808, 0.25], ["O", "4g", 0.242, 0.124, 0.597], ["O", "4g", 0.28, 0.389, 0.0636]], "relaxed_in": "r²SCAN+U (U = 2.5 eV on Fe and 1 eV on V)", "starting_structure": "a calculated one from the Open Quantum Materials Database"}, "values": {"static_permittivity": 37.3, "electronic_permittivity": 7.09, "ionic_permittivity": 30.2, "refractive_index": 2.66, "principal_refractive_indices": [2.453, 2.705, 2.819], "birefringence": 0.365, "reflectance_below_the_gap": 0.206, "electronic_polarisability_Å3_per_formula_unit": 9.52, "static_permittivity_tensor": [[46.4, 0, -2.9], [0, 20.6, 0], [-2.9, 0, 44.9]], "electronic_permittivity_tensor": [[7.83, 0, -0.24], [0, 6.02, 0], [-0.24, 0, 7.43]], "born_charges_e": [{"site": "Fe", "mean": 4.66, "tensor": [[5.58, 0, -0.22], [0, 3.95, 0], [-0.2, 0, 4.44]]}, {"site": "V", "mean": 6.62, "tensor": [[6.69, 0, 0.07], [0, 5.49, 0], [-0.05, 0, 7.67]]}, {"site": "O1", "mean": -2.77, "tensor": [[-3.28, -1.74, -1.39], [-1.48, -2.56, -0.59], [-1.28, -0.46, -2.46]]}, {"site": "O2", "mean": -2.87, "tensor": [[-2.85, -0.8, 1.47], [-0.57, -2.16, -0.38], [1.41, -0.48, -3.6]]}], "infrared_active_frequencies_cm-1": [180, 229, 246, 273, 307, 339, 374, 385, 449, 451, 492, 525, 595, 625, 747], "permittivity_that_each_adds": [6.7, 8.39, 2.08, 2.76, 0.81, 0.23, 1.13, 0.98, 3.51, 0.68, 0.49, 0.54, 0.21, 1.55, 0.13], "other_optical_frequencies_cm-1": [118, 176, 185, 224, 249, 286, 325, 337, 389, 390, 415, 440, 489, 515, 623, 638, 669, 815], "highest_polar_longitudinal_frequency_cm-1": 885}, "ground_state": {"method": "r²SCAN+U", "program": "dft", "energy_above_hull_meV_per_atom": 31, "magnetic_order": "antiferromagnetic"}, "notes_on_the_results": {"notes": ["Of the 30.2 that the ions add to the mean permittivity, 8.39 comes from the vibration at 229 cm⁻¹ (kinetic energy 67% O and 28% Fe), 6.70 from that at 180 cm⁻¹ (63% O and 34% Fe) and 3.51 from that at 449 cm⁻¹ (81% O and 16% V). The polar vibrations' mean frequency, weighted by what each adds and taken over inverse squares, is 247 cm⁻¹.", "The lowest optical vibration's kinetic energy is 48% V, 39% Fe and 13% O, and the highest one's 93% O.", "The structure's symmetry forbids piezoelectricity.", "For comparison, the crystal was relaxed again and calculated wholly in PBEsol, with a U of 3.5 eV on Fe and 2.4 eV on V. Its volume there is 0.7% smaller. Its gap on the k-mesh is then 1.51 eV. That gives a mean electronic permittivity of 10.03 and a static one of 42.1, with the lowest vibration at 124 cm⁻¹. That relaxation, and any run in PBEsol with phonons or Berry phases, count in this record's times, but not in its values.", "The remaining notes are on the crystal's structure and ground state.", "Another structure of this formula, a measured one (COD 1525160) in space group P-1, lies 30 meV per atom below the crystal."]}, "run_times": {"this_property": ["r²SCAN+U finite-difference Γ-point phonons with their ground state (24 atoms, 72 k-points, spin-polarised): 17 min on 16 vCPUs (AMD EPYC).", "r²SCAN+U single point with Berry-phase polarisation, 19 runs (24 atoms, 144 k-points, spin-polarised): 85 s to 5.5 min each on 16 vCPUs, summing to 58 min.", "HSE06 single point (24 atoms, 16 k-points, spin-polarised): 39 s on 16 vCPUs (AMD EPYC).", "HSE06 DFPT permittivity and Born charges with their ground state (24 atoms, 16 k-points, spin-polarised): 17 min on 16 vCPUs (AMD EPYC).", "PBEsol+U single point (24 atoms, 40 k-points, spin-polarised): 20 s on 4 vCPUs (AMD EPYC).", "PBEsol+U single point (24 atoms, 180 k-points, spin-polarised): 18 s on 16 vCPUs (AMD EPYC).", "PBEsol+U relaxation (24 atoms, 40 k-points, spin-polarised, 6 steps): 19 s on 16 vCPUs (AMD EPYC).", "PBEsol+U single point with band energies, 3 runs (24 atoms, 180 k-points, spin-polarised): from 20 s (bands at 11 k-points) to 39 s (bands at 97 k-points) on 16 vCPUs (AMD EPYC), summing to 80 s.", "PBEsol+U DFPT Γ-point phonons, permittivity and Born charges with their ground state (24 atoms, 72 k-points, 256-point k-mesh for the field's response in a reduced basis, spin-polarised): 36 min on 16 vCPUs (AMD EPYC).", "Together these used 35 vCPU-hours."]}}